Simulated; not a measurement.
{"formula": "TlAlI4", "space_group": "P2_1/c", "property": "orbital make-up of the electronic states", "method": {"name": "r²SCAN+rVV10, with Löwdin's projections of the states", "program": "our DFT code", "known_error": "In our tests on 61 crystals, our DFT code and VASP agreed within 0.05 eV on a centre and 1 point on a share nine times in ten, but another choice of orbitals often changes a share by 10 to 60% of itself, and typically moves a centre by 0.1 eV, or by 0.3 for an early metal's d and 0.7 for a metal's p."}, "notes": ["Our DFT code projects the states on free atoms' orbitals, made orthogonal by Löwdin's method, and our own script averages over energy, so counts and shares are approximate.", "A shell's centre is the mean energy of the middle 80% of its filled states, over all its element's atoms, and its marks are the means around their 10% and 90% points. Its count includes its share of the bonds, so a formally empty shell has one too.", "Energies are from the valence-band top, and states are counted down to −17 eV. A shell may have gaps between its marks, so its centre is a mean and needn't be a level. Weight in a distant band can pull a mark far out, and the centre too.", "The shares of the highest filled and the lowest empty state are means over any states that are degenerate with them. Those within 0.3 eV can differ, since a flatter band nearby can outweigh that state.", "The rest of the states lies in shells that aren't named, such as most elements' outer s, or in no orbital, as between the atoms.", "These states are calculated without spin–orbit coupling, which would split I 5p and Tl 6p.", "The remaining notes are on the crystal's structure and ground state.", "Without spin–orbit coupling, the gap in r²SCAN+rVV10 of a halide of Tl or Pb is typically about 10% too narrow.", "With spin–orbit coupling a gap in r²SCAN+rVV10 is usually too narrow, so it needn't be nearer the real one than the gap without."], "caution": "The crystal's structure or ground state is in some doubt; see the notes after the results.", "values": {"filled_shells": {"Tl 6s": {"electrons_per_atom": 2.0, "centre_eV": -3.72, "lower_mark_eV": -4.6, "upper_mark_eV": -0.4}, "Tl 6p": {"electrons_per_atom": 0.9, "centre_eV": null, "lower_mark_eV": null, "upper_mark_eV": -0.8}, "Al 3p": {"electrons_per_atom": 1.8, "centre_eV": null, "lower_mark_eV": null, "upper_mark_eV": -1.9}, "I 5p": {"electrons_per_atom": 5.2, "centre_eV": -1.39, "lower_mark_eV": -3.4, "upper_mark_eV": -0.3}}, "shares_within_0.3_eV_of_the_valence_band_top_percent": {"I 5p": 92, "Tl 6s": 6, "the rest": 1}, "shares_within_0.3_eV_of_the_conduction_band_bottom_percent": {"Tl 6p": 41, "I 5p": 19, "Al 3p": 5, "the rest": 35}, "shares_of_the_highest_filled_state_percent": {"I 5p": 97, "Tl 6s": 1, "the rest": 1}, "shares_of_the_lowest_empty_state_percent": {"Tl 6p": 41, "I 5p": 20, "Al 3p": 2, "the rest": 38}}, "structure": {"cell": {"a": 8.001, "b": 7.812, "c": 15.948, "beta": 96.38}, "sites": [["Tl", "4e", 0.2432, 0.008, 0.1399], ["Al", "4e", 0.2554, 0.1414, 0.8607], ["I", "4e", 0.0783, 0.2336, 0.4695], ["I", "4e", 0.0723, 0.1065, 0.7201], ["I", "4e", 0.3604, 0.6528, 0.4117], ["I", "4e", 0.4913, 0.1478, 0.3392]], "relaxed_in": "r²SCAN+rVV10", "starting_structure": "a calculated one from the Materials Project"}, "ground_state": {"method": "r²SCAN+rVV10", "program": "our DFT code", "energy_above_hull_meV_per_atom": 0, "magnetic_order": "none"}, "notes_on_the_results": {"notes": ["Part of Tl 6p lies far down, among the s bands, which pull its lower mark down to −11.9 eV, and can pull its centre too, which comes out at −3.02 eV, so neither is given as a value.", "Part of Al 3p lies far down, among the s bands, which pull its lower mark down to −11.7 eV, and can pull its centre too, which comes out at −5.27 eV, so neither is given as a value.", "The remaining notes are on the crystal's structure and ground state.", "The ground state's band edges weren't searched for again with spin–orbit coupling, so its gap with that may be too wide."]}, "run_times": {"this_property": ["Our DFT code, r²SCAN+rVV10 single point with density of states (24 atoms, 48 k-points, 196-point k-mesh for the density of states): 2.1 min on 16 vCPUs (AMD EPYC)."]}}